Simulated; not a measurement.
{"property": "binding of a point defect to a dislocation", "host": "InP", "host_structure": "zinc-blende", "dislocation": "90° Shockley partial", "burgers_vector": "1/6⟨112⟩, 2.41 Å long", "line": "⟨110⟩", "glide_plane": "{111}", "core": "P core", "form": "glide set, with the double-period reconstruction", "defect": "Bi in place of P", "series": ["Substitutes for P, and its vacancy, at the 90° Shockley partial (P core; double period) in InP, by defect", "Bi in place of P at the dislocations of InP, by dislocation"], "definition": "The defect's energy in the perfect crystal less that at its best place found at the core, each over the same cell without it, so that a positive value means attraction. The defect is defined by the atoms added and removed, and may take any shape. The main value has the Fermi level at the middle of each method's own gap, and on each side the charge that HSE06 makes stable there, among those found. The cores' own bands keep their filling.", "cell": "A periodic cell of 576 atoms, 16.7 Å long along the line, has two straight dislocations of opposite sign, joined by a ribbon of intrinsic stacking fault. Each lies 20 Å from the nearest other, and the cell was strained to cancel its mean stress, except along the line. The two cores are chemically unlike, and can carry opposite charges, which shifts each one's electrostatic potential. One dislocation takes the defect.", "method": "Plane-wave PAW DFT in our DFT code, at 0 K, with no vibrations or spin–orbit coupling. Every run has a cutoff of 330 eV (the middle of its fade, and below the program's default for many elements) and Gaussian smearing of 0.01 eV. r²SCAN relaxed the structures, at its own lattice. The values in HSE06 and a dielectric-dependent r²SCAN hybrid (10.3% exact exchange, which is 1/ε∞ in r²SCAN) are single points on those. Each supercell's energy follows our DFT code's search for lower electronic states, magnetic ones included. The reference is a perfect supercell of 576 atoms with the same length along the line. Forces are under 0.02 eV/Å, at the k-point (¼, ¼, ¼). Charged cells have Kumagai and Oba's correction, with r²SCAN's static permittivity (a mean of 12.7), and the two cells are aligned by the potential at the atoms farthest from the cores. A charge counts only where our own test finds its carriers bound to the defect, and not spread through the cell or along a core. A carrier that only a hybrid's own relaxation would trap is missed.", "search": "At the core the learned potential PET-MAD made 66 relaxations, from unlike sites and from random leaps. At each charge of the main search another learned potential relaxed 46 starts. DFT relaxed 18 structures: the lowest of those and some sites picked for their strain or bonding, and at other charges its own lowest and some with a bond opened. The perfect crystal was searched likewise, with 3 in DFT.", "known_errors": "This kind of calculation missed its small check against measurements. In Si, r²SCAN binds neutral O 44% and neutral B 90% more strongly than measured, and neutral Au 53% more weakly, though measurements average over sites. A weaker check of sites, mostly against images of nitride alloys, passed with 9 of 10: in eight cases in GaN, AlN and diamond (four from one experiment) r²SCAN puts the solute on the observed side of the core, as its size alone would, and in GaN it picks the dislocation that gathers more Al, but not the one that gathers more Mg. Binding energies in other hosts, and the charge levels, are unchecked. In 15 repeats, a cell with 1.8 times the atoms changed r²SCAN's binding by 0.025 eV (3%) on average, and by up to 0.08 eV (20%) for a charged dopant in GaAs. In 5, a longer line changed it by 0.016 eV (1%) on average. In 29 random cases, two searches from different seeds, one twice as wide and neither with exchanges of atoms, gave main values within 0.05 eV in 25. For a vacancy and an interstitial in SiC they differed by 0.6 and 0.7 eV (19 and 66%). In 6 cases the energy at some charge differed by over 0.1 eV, so the other charges and the levels are less sure. On 67 bindings in 14 semiconductors, r²SCAN in VASP differed by 0.024 eV (2%) on average, and at most by 0.18 eV (43%), for Cu in InP. That leaves out five in which VASP ended in another spin state, and those in which it gave no value. In 58 tests of r²SCAN, PBEsol and RPBE on small cells, these settings gave forces within 0.5% of those at 600 eV with the default cores.", "charge": {"at_the_core": 0, "in_the_perfect_crystal": 0}, "binding_energy_eV": {"r²SCAN": 0.54, "HSE06": 0.53, "dielectric-dependent r²SCAN hybrid": 0.54}, "agreement": "All find attraction. They span 0.01 eV, or 2% of their mean size.", "by_charge": {"+2": {"r²SCAN at the core": "changes the other dislocation's bonds, probably by passing carriers to it", "r²SCAN in the perfect crystal": "leaves holes in a band"}, "0": {"r²SCAN at the core": "1 P + 3 In at 2.64–2.92 Å, 0.0 μB", "r²SCAN in the perfect crystal": "4 In at 2.80 Å, 0.0 μB", "binding_eV": {"r²SCAN": 0.54, "HSE06": 0.53}}, "−1": {"r²SCAN at the core": "1 P + 3 In at 2.65–2.94 Å, 1.0 μB, but not stable while the clean core is neutral, so the core itself may hold these carriers", "r²SCAN in the perfect crystal": "not calculated"}, "−2": {"r²SCAN at the core": "1 P + 3 In at 2.67–2.96 Å, 0.0 μB, but not stable while the clean core is neutral, so the core itself may hold these carriers", "r²SCAN in the perfect crystal": "leaves electrons in a band"}}, "charge_levels": {"about": "Transitions between the charges that count, in eV above the perfect crystal's valence edge, so with no shallow, hydrogen-like ones. HSE06 has only the charges that r²SCAN makes stable in or near its gap, at the core or in the crystal. The core's are given only within the window in which the clean core stays neutral, as judged by the clean array's bands and by opening a bond to trap two carriers. Here it's narrowed by a deeper trap, which separate runs found by relaxing a guest's charged form without the guest.", "r²SCAN": {"crystal's_gap": 1.03, "in_the_perfect_crystal": "none found", "window": [0.49, 0.97], "at_the_core": "none found", "binding_eV_with_the_Fermi_level_at_the_window's_ends": [0.54, 0.54]}, "HSE06": {"crystal's_gap": 1.36, "in_the_perfect_crystal": "none found", "window": [0.55, 1.23], "at_the_core": "none found", "binding_eV_with_the_Fermi_level_at_the_window's_ends": [0.53, 0.53]}}, "by_place": {"about": "r²SCAN's binding at each unlike place that it relaxed, with the charge 0 there and in the perfect crystal.", "columns": ["x from the core's middle (Å)", "y", "the clean site's volume (% over the crystal's)", "nearest atoms", "binding (eV)"], "rows": [[-0.6, -0.1, -4.6, "1 P + 3 In at 2.64–2.92 Å", 0.54], [0.8, -0.1, -5.8, "1 P + 3 In at 2.64–2.90 Å", 0.49], [0.2, 3.4, 5.4, "4 In at 2.83–2.88 Å", 0.4], [-9.5, 10.3, 0.1, "4 In at 2.80–2.81 Å", 0.01, "between the dislocations"], [-2.4, -3.7, -5.9, "4 In at 2.75–2.78 Å", -0.5]]}, "structures_in_r²SCAN": {"about": "Of the main states. Atoms are given in Å from the guest, with z along the line, and at the core y normal to {111}. The crystal's nearest neighbours are 2.56 Å apart. A Löwdin charge depends on its basis, and suits only a comparison of the two places.", "clean_core": {"period_ang": 8.35, "in_8.35_ang_of_line": {"rings_of_3_4_5_or_7_atoms": {"5": 4, "7": 8}, "atoms_without_their_four_usual_neighbours": {"P bonded to 3 In and 1 P": 4}}, "shortest_and_longest_bonds_ang": {"In–P": [2.49, 2.71], "P–P": [2.24, 2.24]}, "least_and_greatest_bond_angle_deg": [92, 133]}, "at_the_core": {"ang_from_the_core's_middle": 0.6, "side": "level with its middle", "clean_site's_Voronoi_volume_percent_over_the_crystal's": -4.6, "clean_site's_neighbours": {"In": 3, "P": 1}, "electron's_potential_energy_at_the_clean_site_over_the_far_atoms'_eV": -0.92, "nearest_atoms": "1 P + 3 In at 2.64–2.92 Å", "ang_off_its_site": 0.17, "host_atoms_that_moved_over_0.3_bonds": 0, "Lowdin_charge_e": 0.18, "moment_added_to_the_cell_muB": 0.0, "atoms": ["Bi 0.00 0.00 0.00", "P -2.48 -0.03 0.89", "In 1.59 1.28 1.96", "In 0.56 -2.75 -0.73", "In -0.08 1.12 -2.69", "P 3.73 0.12 1.05", "In -3.64 1.04 -1.11", "P -2.39 0.12 -3.15", "P 0.83 3.65 1.32", "In -2.88 -2.53 1.10", "P -1.81 -3.49 -0.97", "P 1.80 -3.45 1.34", "In 0.78 -2.48 3.46", "In -0.57 4.37 -0.82", "P 1.58 -0.02 4.21", "P 1.52 -0.03 -4.31"]}, "in_the_perfect_crystal": {"nearest_atoms": "4 In at 2.80 Å", "ang_off_its_site": 0.01, "host_atoms_that_moved_over_0.3_bonds": 0, "Lowdin_charge_e": -0.04, "moment_added_to_the_cell_muB": 0.0, "relaxation_volume_from_the_cell's_pressure_ang3": 20.3, "atoms": ["Bi 0.00 0.00 0.00", "In -1.33 0.94 2.28", "In -1.33 0.94 -2.28", "In 2.64 0.94 0.00", "In -0.01 -2.80 0.00", "P 0.00 0.00 4.24", "P 0.00 0.00 -4.24", "P 3.68 0.00 2.12", "P 1.22 -3.47 2.12", "P 3.68 0.00 -2.13", "P 1.22 -3.47 -2.13", "P 2.45 3.48 0.00", "P -2.46 -3.47 0.00", "P -1.23 3.48 2.12", "P -1.23 3.48 -2.12", "P -3.69 0.00 2.12", "P -3.69 0.00 -2.12"]}}, "run_times": ["r²SCAN relaxation of the host alone in the dipole's cell, with a search for lower electronic states, in our DFT code (576 atoms): 53 s on one H100.", "a search of a defect's sites and shapes, with the learned potential PET-MAD, 2 runs (576 atoms): 111 to 196 s each on 16 vCPUs (AMD EPYC, Intel Xeon).", "r²SCAN relaxation of the defect in the dipole's cell, with a search for lower electronic states, in our DFT code, 18 runs (576 atoms): 49 to 541 s each on one H100.", "relaxations with a learned potential, and not DFT, 7 runs (576 atoms): 2 to 10 s each on one shared H100.", "HSE06 single point of the defect in the dipole's cell, with a search for lower electronic states, in our DFT code, 3 runs (576 atoms): 123 to 128 s each on one H100.", "HSE06 single point of the host alone in the dipole's cell, with a search for lower electronic states, in our DFT code (576 atoms): 114 s on one H100.", "r²SCAN relaxation of carriers that the clean core traps, in the dipole's cell, with a search for lower electronic states, in our DFT code (576 atoms): 789 s on one H100.", "r²SCAN relaxation of carriers that the clean core traps, in the dipole's cell, with a search for lower electronic states, in our DFT code (576 atoms): 63 s on one H200.", "HSE06 single point of carriers that the clean core traps, in the dipole's cell, with a search for lower electronic states, in our DFT code (576 atoms): 121 s on one H100.", "dielectric-dependent r²SCAN hybrid single point of the defect in the dipole's cell, with a search for lower electronic states, in our DFT code (576 atoms): 155 s on one H100.", "dielectric-dependent r²SCAN hybrid single point of the host alone in the dipole's cell, with a search for lower electronic states, in our DFT code (576 atoms): 139 s on one H200.", "r²SCAN relaxation of the host alone in the perfect supercell, with a search for lower electronic states, in our DFT code (576 atoms): 46 s on one H100.", "r²SCAN relaxation of the defect in the perfect supercell, with a search for lower electronic states, in our DFT code, 3 runs (576 atoms): 51 to 72 s each on one H100.", "HSE06 single point of the defect in the perfect supercell, with a search for lower electronic states, in our DFT code (576 atoms): 121 s on one H100.", "HSE06 single point of the host alone in the perfect supercell, with a search for lower electronic states, in our DFT code (576 atoms): 111 s on one H200.", "dielectric-dependent r²SCAN hybrid single point of the defect in the perfect supercell, with a search for lower electronic states, in our DFT code (576 atoms): 164 s on one H100.", "dielectric-dependent r²SCAN hybrid single point of the host alone in the perfect supercell, with a search for lower electronic states, in our DFT code (576 atoms): 148 s on one H200."]}